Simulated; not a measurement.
{"step": "Al(CH3)2(Cp)* → Al(CH3)2* + (Cp)*", "abbreviations": {"Cp": "cyclopentadienyl, C5H5"}, "face": "Al₃Sc(111)", "about": "Part of a network of reactions for the thermal atomic layer deposition of Al3Sc on itself. The slab was cut from the crystal at rev-vdW-DF2's lattice (a = 4.094 Å), and is 7.3 Å thick, with its lowest 50% of atoms held and Al and Sc outermost. In rev-vdW-DF2 it had the lowest surface energy of 9 endings of 5 low-index faces that aren't polar, each in its smallest cell, at chemical potentials midway between those of the film's equilibria with its two neighbouring solids. In rev-vdW-DF2's tests of this slab with Cl, CO and an adatom, a finer k-mesh than the energies' moved an energy of adsorption by up to 0.03 eV (2.3%), a wider cell (where the site was the same) by 0.04 eV (2.8%), and more held layers by 0.11 eV (7.6%), where the percentages are of those energies' mean size.", "method": "Plane-wave PAW DFT in our DFT code. rev-vdW-DF2 made the structures and vibrations, from starts that learned potentials proposed, and r²SCAN+rVV10, optB88-vdW and RPBE are single points on those structures. optB88-vdW is close kin to rev-vdW-DF2, so their agreement shows little, and RPBE has no dispersion, so it binds large fragments too weakly. A star marks what is adsorbed. Each fragment is alone in its cell on a clean face, where a film that grows is crowded and rough. Energies are electronic, with no zero-point energy unless they say so. The slab is Al48Sc16, with its lowest 32 atoms held, in a cell of 1.16 nm² by 25 Å, with a dipole correction. Its k-mesh is 2×2 shifted for structures and 3×3 shifted for energies, which are extrapolated from a Gaussian smearing of 0.2 eV. Each energy had a search for lower electronic states. rev-vdW-DF2's also tested for a magnet, and the other methods have spin only where it found one. Wavenumbers are with the slab held still, so by the reduced mass the stretch of a bond to one of its atoms is too low, by up to about half where that atom is much the lighter. Reactants and products are each at their lowest found, and apart, from runs that aren't among those timed here. Free molecules and solids were relaxed in rev-vdW-DF2 too, in cells and meshes of their own, and each method has one cutoff for them and the slab. Atoms count as bonded within 1.22 times the sum of their covalent radii plus 0.1 Å, and hollows of different stacking aren't told apart.", "search": "The learned potential PET-MAD began 32 scans, and refined the lowest, which it also tried at 24 other places. Another learned potential climbed from 32 copies of the lowest tops. DFT tried 3 of the lowest paths, and a lower one may exist. Moves between sites and conformers are taken to be faster than the step. One calculator jumped between all these structures, which is the likely cause of any warning on its trajectory's energy.", "known_errors": ["Against 15 barriers of small molecules on Ru, Rh, Ir and NiAl, derived from measurements (three are those of functionals that match molecular beams, one of them RPBE), the mean absolute error was 0.41 eV (46% of the mean size) in rev-vdW-DF2, 0.50 (55%) in r²SCAN+rVV10, 0.35 (39%) in optB88-vdW and 0.16 (18%) in RPBE. On average rev-vdW-DF2 put the 7 from the gas 0.56 eV (77%) too low, the 5 splittings on the surface 0.29 eV (31%) too low and the 3 recombinations 0.28 eV (22%) too high. In rev-vdW-DF2, 29 differences between them of over 0.2 eV (0.87 on average) were 58% off, and 86% had the right sign. So rev-vdW-DF2 missed our pass mark (0.2 eV and 25%, with differences under 50% off and 85% right in sign). RPBE met it. Trends between faces are barely tested. No measured case had a halogen, a precursor or a large ligand, or was on Mo or a silicide.", "In all 26 whole reactions that were checked against tabulated enthalpies (of metal halides, carbonyls and RuO₄), all four methods put the way from the gaseous precursor to the film too far uphill, by a mean 1.6 to 1.9 eV a molecule (47% to 57% of the mean size). Their spread doesn't show this error, and how it's shared among the steps is unknown.", "A random 162 steps were searched again on PET-MAD alone, about three times as hard and from another seed. In rev-vdW-DF2 its top was over 0.1 eV lower (about 14% of a typical barrier) in 24, and that much higher in 11. Only 10 of the lower ones were converged saddles that lead to the products, and those were at most 0.5 eV lower.", "As a test of the program alone, VASP made r²SCAN+rVV10 single points on the same structures for 1099 steps of smaller fragments without spin. Its barriers differed from our DFT code's by a mean 0.004 eV (0.6% of their mean size), and by at most 0.03."], "outcome": "The top is a saddle that was converged on DFT's forces, with a negative curvature along its mode. DFT relaxations from its two sides gave the structures before and after it. Those could stop at 0.05 eV/Å, so either may be a shelf and no true minimum.", "top_above_the_reactants_eV": {"r²SCAN+rVV10": 0.19, "RPBE": 0.14}, "top_above_the_free_molecule_eV": {"r²SCAN+rVV10": -1.23, "optB88-vdW": -1.25, "signs": "differ, but only by RPBE's"}, "reaction_energy_eV": {"rev-vdW-DF2": -1.03, "r²SCAN+rVV10": -1.04, "optB88-vdW": -0.97, "RPBE": -1.09, "range": "0.12 eV, 12% of their mean size (0.07 eV without RPBE)", "signs": "agree"}, "rates": {"about": "By transition-state theory, at kT/h over the highest in free energy of the top and the two sides, with no tunnelling, diffusion or count of equivalent paths. Where two fragments meet, a constant is per site, and is to be multiplied by both coverages. The adsorbate's atoms vibrate harmonically on a rigid slab, with imaginary modes and those under 50 cm⁻¹ raised to that, which understates the entropy of what is loosely bound.", "°C": [200, 300, 400], "forward": {"rev-vdW-DF2_zero_point_change_to_the_top_eV": 0.0, "rev-vdW-DF2_prefactor_over_the_top_at_300_°C_per_s": "4.1e+12", "log10_rate_constant_per_s": {"rev-vdW-DF2": [10.8, 11.2, 11.4], "r²SCAN+rVV10": [10.5, 10.9, 11.2], "optB88-vdW": [10.9, 11.2, 11.4], "RPBE": [11.1, 11.4, 11.6], "range": [0.6, 0.5, 0.4], "range_without_RPBE": [0.4, 0.3, 0.2]}}, "backward": {"rev-vdW-DF2_zero_point_change_to_the_top_eV": -0.04, "rev-vdW-DF2_prefactor_over_the_top_at_300_°C_per_s": "2.4e+12", "log10_rate_constant_per_s": {"rev-vdW-DF2": [0.0, 2.2, 3.7], "r²SCAN+rVV10": [-0.4, 1.8, 3.4], "optB88-vdW": [0.7, 2.8, 4.2], "RPBE": [-0.3, 2.0, 3.5], "range": [1.1, 1.0, 0.8], "range_without_RPBE": [1.1, 1.0, 0.8]}}, "from_the_gas": {"about": "Of an ideal gas that is trapped at every collision, and then either leaves or takes this step, on 15 sites a nm².", "collisions_per_site_and_s_at_10_Pa": [7300.0, 6600.0, 6100.0], "log10_chance_per_collision": {"rev-vdW-DF2": [0.0, 0.0, 0.0], "r²SCAN+rVV10": [0.0, 0.0, 0.0], "optB88-vdW": [0.0, 0.0, 0.0], "RPBE": [-7.9, -7.5, -7.2], "range": [7.9, 7.5, 7.2], "range_without_RPBE": [0.0, 0.0, 0.0]}}}, "in_rev-vdW-DF2": {"apart": {"Al(CH3)2(Cp)*": "Al to 2 Al and 1 Sc; C to 1 Sc (×2); H to 1 Sc", "Al(CH3)2*": "Al to 2 Al and 1 Sc; C to 1 Sc", "(Cp)*": "C to 1 Sc (×5)"}, "along_the_path": {"before": {"eV_against_the_top_on_the_structures_mesh": -0.11, "parting_Al1–C16_Å": 2.2, "bonded": "Al to 2 Al and 1 Sc; C to 1 Sc (×2); H to 1 Sc"}, "top": {"eV_against_the_top_on_the_structures_mesh": 0.0, "parting_Al1–C16_Å": 2.56, "bonded": "Al to 2 Al and 1 Sc; C to 1 Sc (×3)"}, "after": {"eV_against_the_top_on_the_structures_mesh": -1.0, "parting_Al1–C16_Å": 3.81, "bonded": "Al to 2 Al and 1 Sc; C to 1 Sc (×6)"}}, "at_the_top": {"bonds_to_the_slab_Å": {"Al1–Al(s)": [2.74, 2.76], "Al1–Sc(s)": [2.92], "C2–Sc(s)": [2.78], "C10–Sc(s)": [2.49], "C12–Sc(s)": [2.73]}, "own_bonds_Å": {"Al1–C2": 2.01, "Al1–C6": 1.98, "C10–C12": 1.43, "C12–C14": 1.42, "C14–C16": 1.42, "C10–C18": 1.41, "C16–C18": 1.43}, "bader_charge_e": -0.56, "bader_charges_e": {"Al1": 1.58, "C2": -0.75, "C6": -0.69, "C10": -0.21, "C12": -0.17, "C14": -0.09, "C16": -0.23, "C18": -0.08}, "work_function_eV": {"clean": 4.43, "with_it": 4.18}, "d_band_centre_of_the_bonded_atoms_when_clean_eV": 1.95, "largest_move_of_a_slab_atom_Å": 0.36, "wavenumbers_cm-1": "90i 29 62 69 94 113 126 138 151 163 178 182 191 212 246 531 582 584 587 605 626 647 686 701 730 747 800 813 832 859 980 995 1030 1042 1108 1168 1225 1227 1317 1339 1344 1391 1398 1401 1403 1409 2800 2915 2934 2983 2987 3001 3053 3086 3109 3124 3141", "structure_Å": "Al1 0.00 0.00 2.13; C2 1.54 1.15 2.71; H3 1.13 1.98 3.31; H4 2.29 1.66 2.05; H5 2.15 0.51 3.38; C6 -0.27 -1.56 3.33; H7 -1.11 -2.20 3.04; H8 -0.42 -1.25 4.38; H9 0.65 -2.17 3.30; C10 -4.28 0.96 2.64; H11 -5.30 0.55 2.60; C12 -3.93 2.34 2.55; H13 -4.63 3.17 2.47; C14 -2.55 2.46 2.84; H15 -2.00 3.39 2.94; C16 -2.05 1.16 3.13; H17 -1.17 1.00 3.76; C18 -3.13 0.23 3.00; H19 -3.08 -0.83 3.20; Sc(s) 1.63 1.01 -0.06; Al(s) -1.22 0.99 -0.14; Al(s) 0.22 -1.56 -0.11; Sc(s) -4.11 1.02 0.16"}}, "notes": ["No barrier was sought between the gas and its adsorbed state."], "run_times": ["a search for a fragment's poses with the learned potential PET-MAD (83 atoms): 1,438 s on 16 vCPUs (AMD EPYC).", "a search for a step's saddles with the learned potential PET-MAD (83 atoms): 1,488 s on 16 vCPUs (AMD EPYC).", "rev-vdW-DF2 search for a saddle and its ends in our DFT code, with the learned potential PET-MAD choosing the steps, 2 runs (83 atoms): 148 to 951 s each on 16 vCPUs (AMD EPYC).", "rev-vdW-DF2 relaxation of a slab in our DFT code (64 atoms): 17 s on 16 vCPUs (AMD EPYC).", "rev-vdW-DF2 single point on a slab in our DFT code, with a search for lower electronic states, 3 runs (64 to 83 atoms): 14 to 263 s each on 16 vCPUs (AMD EPYC).", "r²SCAN+rVV10 single point on a slab in our DFT code, with a search for lower electronic states, 2 runs (64 to 83 atoms): 59 to 87 s each on 16 vCPUs (AMD EPYC).", "optB88-vdW single point on a slab in our DFT code, with a search for lower electronic states, 2 runs (64 to 83 atoms): 23 to 40 s each on 16 vCPUs (AMD EPYC).", "RPBE single point on a slab in our DFT code, with a search for lower electronic states, 2 runs (64 to 83 atoms): 12 to 31 s each on 16 vCPUs (AMD EPYC).", "searches for saddles and their ends with a learned potential, and not DFT (83 atoms): 24 s on one shared H100.", "rev-vdW-DF2 force constants of an adsorbate by finite differences in our DFT code, 4 runs (83 atoms): 200 to 433 s each on 16 vCPUs (AMD EPYC)."]}